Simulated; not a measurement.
{"material": "Hf0.5Zr0.5O2 with Mg on 3.12% of the cation sites and W on 3.12% of the cation sites, stress-free", "series": ["Fluorite oxides with 1 Mg on cation sites and 1 W on cation sites, in a cell of 32 formula units, stress-free: the host changes", "Hf0.5Zr0.5O2 with 1 X on cation sites and 1 W on cation sites, in a cell of 32 formula units, stress-free: the element X changes", "Hf0.5Zr0.5O2 with n Mg on cation sites and n W on cation sites, in a cell of 32 formula units, stress-free: the number n changes"], "method": "Plane-wave PAW DFT in our DFT code, with static nuclei, in a neutral periodic cell of 32 formula units, Hf15Zr15MgWO64. Structures were searched with the learned potential PET-MAD, which also proposed the steps, and relaxed on r²SCAN+rVV10's forces at the k-point (¼, ¼, ¼). Values in r²SCAN, PBEsol and LDA are each relaxed again in that functional, on its own lattice, and HSE06's are single points on the r²SCAN+rVV10 structures. Energies, gaps and charges are taken on four k-points that include Γ, after a search for lower electronic states, which also tries spin in the main method, and in the others if the gap is narrow. A gap is between the last filled and the first empty level there, a defect's included. The smooth cutoff is centred at 570 eV, or 510 eV in HSE06. The cell's edges are free and its angles held, but for the monoclinic phase's own. The polar phase's long axis is a, its polar and spacer layers alternate along b, and its polar axis is c. Space groups are those of the pure oxides. Each phase was tested for a plateau by relaxing its atoms further, towards 0.001 eV/Å, and then its cell if they moved, and any fall of over 0.5 meV per formula unit was kept. The cations are in one fixed quasi-random arrangement. Coordinations are Hoppe's effective ones, with their weighted bond lengths. The search for the tetragonal phase leans against forms in which Hf and Zr lose their eighth bond, and of two searches for a sevenfold phase, one that keeps it whole is preferred to one that half collapses. Two cells' levels are lined up by the mean electrostatic potential at their O atoms. There is no vibrational, surface or interface energy.", "known_errors": ["The checks against measurements give mean differences, for r²SCAN+rVV10 unless another method is named. Our marks were set beforehand. A value's is in brackets, and changes between compositions or stresses have to be within 50% of their size, with 80% going the right way.", "The polar phase's lattice constants, against measured ones of HfO2 with Ce, Y or Zr and of ZrO2: 0.6% off on 16 values (mark 1%). This met our marks.", "The HSE06 gap, against a film of Hf0.5Zr0.5O2: 6% too high on 1 value (mark 10%). This met our marks.", "The tetragonal phase's energy over the monoclinic's at 0 K, against the heats of that change in hot HfO2 and ZrO2: 28% too high on 2 values (mark 30%); the change is 98% off. This missed our marks.", "Whether the dopants with which one lab found a high remanent polarisation (Y, La, Sr, Ba, Nd, Sm and Er) favour polar over monoclinic HfO2, at 6.25%, more than those with a low one (Al, Ga, In, Mg, Co and Ni): 42 of 42 pairs go the right way. This met our marks. The order within either group wasn't tested.", "Which way HfO2's phases move with more Y, Sr, Ba, Mg or Ce, against experiment: 5 of 6 go the right way. This met our marks. The wrong one is Mg's.", "Other dopants weren't checked, nor the effects of vacancies or strain.", "VASP's r²SCAN+rVV10 differs by 6% on 23 energies (of 36 meV per formula unit on average).", "In undoped crystals, on 33 energies (of 47 meV per formula unit on average), the differences from the RPA are 6% for r²SCAN+rVV10, 33% for r²SCAN, 13% for PBEsol, 35% for LDA and 50% for HSE06.", "A doped cell's stress-free phases are searched twice, the second time harder. So a lower form may remain.", "Another quasi-random arrangement of the dopants changed 84 energies between phases by 24% on average, and 28 meV per formula unit at most."], "doubts": ["Some of these results are doubtful; see the notes after them."], "energy_over_the_polar_phase_meV_per_formula_unit": {"monoclinic (P2₁/c)": {"r²SCAN+rVV10": -36.6, "r²SCAN": -52.5, "PBEsol": -53.5, "LDA": -41.9, "HSE06": -62.2, "methods_agree_on_the_sign": "yes"}, "antipolar orthorhombic (Pbca)": {"r²SCAN+rVV10": -16.1, "r²SCAN": -11.7, "PBEsol": -13.7, "LDA": -16.0, "HSE06": -9.0, "methods_agree_on_the_sign": "yes"}, "tetragonal (P4₂/nmc)": {"r²SCAN+rVV10": 40.3, "LDA": 31.0, "HSE06": 37.7, "methods_agree_on_the_sign": "yes among these, but there is no value in r²SCAN and PBEsol"}, "non-polar orthorhombic (Pbcn)": {"r²SCAN+rVV10": 66.3, "r²SCAN": 25.8, "PBEsol": 65.2, "HSE06": 1.0, "methods_agree_on_the_sign": "too close to tell among these, but there is no value in LDA"}}, "lowest_of_these": {"r²SCAN+rVV10": "monoclinic", "r²SCAN": "monoclinic", "PBEsol": "monoclinic", "LDA": "monoclinic", "HSE06": "monoclinic"}, "r²SCAN+rVV10_over_the_polar_phase_in_two_other_quasi_random_arrangements_searched_once_meV_per_formula_unit": [{"monoclinic": -38.6, "antipolar": -17.8, "tetragonal": 30.1, "Pbcn": 62.0}, {"monoclinic": -37.2, "antipolar": -12.5, "tetragonal": 36.7, "Pbcn": 62.8}], "changes": {"from": "Hf0.5Zr0.5O2, stress-free", "the monoclinic (P2₁/c) phase's energy over the polar phase's, in meV per formula unit": {"r²SCAN+rVV10": 2.3, "r²SCAN": 3.2, "PBEsol": 2.9, "LDA": 2.3, "HSE06": 3.4, "methods_agree_on_the_sign": "yes"}, "the antipolar orthorhombic (Pbca) phase's energy over the polar phase's, in meV per formula unit": {"r²SCAN+rVV10": 0.7, "r²SCAN": 1.3, "PBEsol": 0.3, "LDA": -0.1, "HSE06": 1.5, "methods_agree_on_the_sign": "too close to tell"}, "the tetragonal (P4₂/nmc) phase's energy over the polar phase's, in meV per formula unit": {"r²SCAN+rVV10": -13.6, "LDA": -8.2, "HSE06": -16.5, "methods_agree_on_the_sign": "yes among these, but there is no value in r²SCAN and PBEsol"}, "the non-polar orthorhombic (Pbcn) phase's energy over the polar phase's, in meV per formula unit": {"r²SCAN+rVV10": -22.0, "r²SCAN": -20.7, "PBEsol": -20.3, "HSE06": -18.5, "methods_agree_on_the_sign": "yes among these, but there is no value in LDA"}, "the polar phase's gap, in eV": {"r²SCAN+rVV10": -1.77, "r²SCAN": -1.72, "PBEsol": -1.56, "LDA": -1.62, "HSE06": -1.87, "methods_agree_on_the_sign": "yes"}, "the polar phase's last filled and first empty levels, in eV": {"HSE06": [0.14, -1.73]}}, "phases": {"polar orthorhombic (Pca2₁)": {"search": "PET-MAD relaxed 51 starts, of which 51 kept this phase, and r²SCAN+rVV10 refined 2.", "r²SCAN+rVV10": {"a_b_c_A": [5.245, 5.03, 5.058], "volume_per_cation_site_A3": 33.36, "by_element": {"Mg": {"coordination": 6.3, "bond_A": 2.16, "bader_charge_e": 1.78}, "Hf": {"coordination": 6.7, "bond_A": 2.129, "bader_charge_e": 2.73}, "Zr": {"coordination": 6.7, "bond_A": 2.141, "bader_charge_e": 2.69}, "W": {"coordination": 6.3, "bond_A": 1.971, "bader_charge_e": 3.14}, "O": {"coordination": 3.4, "bond_A": 2.126, "bader_charge_e": -1.35}}, "mean_anion_shifts_from_fluorite_A": {"tetragonal_along_a": 0.356, "polar_along_c": 0.282, "antipolar_along_c": 0.283}, "rms_shift_from_the_pure_phase_A": 0.07}, "r²SCAN": {"a_b_c_A": [5.264, 5.042, 5.073]}, "PBEsol": {"a_b_c_A": [5.237, 5.026, 5.052]}, "LDA": {"a_b_c_A": [5.19, 4.988, 5.009]}, "gap_eV": {"r²SCAN+rVV10": 2.81, "r²SCAN": 2.86, "PBEsol": 2.47, "LDA": 2.43, "HSE06": 3.85}}, "monoclinic (P2₁/c)": {"search": "PET-MAD relaxed 51 starts, of which 51 kept this phase, and r²SCAN+rVV10 refined 2.", "r²SCAN+rVV10": {"a_b_c_A": [5.266, 5.101, 5.195], "angles_deg": [90.0, 90.0, 99.1], "volume_per_cation_site_A3": 34.44, "by_element": {"Mg": {"coordination": 6.1, "bond_A": 2.14, "bader_charge_e": 1.78}, "Hf": {"coordination": 6.7, "bond_A": 2.126, "bader_charge_e": 2.72}, "Zr": {"coordination": 6.7, "bond_A": 2.136, "bader_charge_e": 2.68}, "W": {"coordination": 6.3, "bond_A": 1.972, "bader_charge_e": 3.14}, "O": {"coordination": 3.4, "bond_A": 2.124, "bader_charge_e": -1.34}}}, "r²SCAN": {"a_b_c_A": [5.306, 5.126, 5.19], "angles_deg": [90.0, 90.0, 99.3]}, "PBEsol": {"a_b_c_A": [5.275, 5.105, 5.182], "angles_deg": [90.0, 90.0, 99.5]}, "LDA": {"a_b_c_A": [5.217, 5.058, 5.15], "angles_deg": [90.0, 90.0, 99.4]}, "gap_eV": {"r²SCAN+rVV10": 2.71, "r²SCAN": 2.69, "PBEsol": 2.34, "LDA": 2.34, "HSE06": 3.72}, "last_filled_and_first_empty_levels'_shifts_from_the_polar_phase_eV": {"HSE06": [0.0, -0.13]}}, "antipolar orthorhombic (Pbca)": {"search": "PET-MAD relaxed 51 starts, of which 51 kept this phase, and r²SCAN+rVV10 refined 2.", "r²SCAN+rVV10": {"a_b_c_A": [5.228, 5.003, 5.06], "volume_per_cation_site_A3": 33.09, "by_element": {"Mg": {"coordination": 6.4, "bond_A": 2.169, "bader_charge_e": 1.78}, "Hf": {"coordination": 6.8, "bond_A": 2.133, "bader_charge_e": 2.73}, "Zr": {"coordination": 6.8, "bond_A": 2.143, "bader_charge_e": 2.69}, "W": {"coordination": 6.6, "bond_A": 1.982, "bader_charge_e": 3.14}, "O": {"coordination": 3.4, "bond_A": 2.129, "bader_charge_e": -1.35}}}, "r²SCAN": {"a_b_c_A": [5.237, 5.018, 5.075]}, "PBEsol": {"a_b_c_A": [5.222, 4.999, 5.054]}, "LDA": {"a_b_c_A": [5.182, 4.96, 5.011]}, "gap_eV": {"r²SCAN+rVV10": 2.89, "r²SCAN": 2.89, "PBEsol": 2.54, "LDA": 2.53, "HSE06": 3.92}, "last_filled_and_first_empty_levels'_shifts_from_the_polar_phase_eV": {"HSE06": [-0.13, -0.06]}}, "tetragonal (P4₂/nmc)": {"search": "PET-MAD relaxed 99 starts, of which 79 kept this phase, and r²SCAN+rVV10 refined 9.", "r²SCAN+rVV10": {"a_b_c_A": [5.2, 5.063, 5.06], "volume_per_cation_site_A3": 33.31, "by_element": {"Mg": {"coordination": 5.9, "bond_A": 2.136, "bader_charge_e": 1.77}, "Hf": {"coordination": 6.5, "bond_A": 2.132, "bader_charge_e": 2.74}, "Zr": {"coordination": 6.6, "bond_A": 2.148, "bader_charge_e": 2.7}, "W": {"coordination": 4.3, "bond_A": 1.835, "bader_charge_e": 3.1}, "O": {"coordination": 3.2, "bond_A": 2.122, "bader_charge_e": -1.35}}, "rms_shift_from_the_pure_phase_A": 0.14, "share_of_Hf_and_Zr_with_eight_bonds_of_those_that_vacancies_allow": 0.93}, "LDA": {"a_b_c_A": [5.112, 5.017, 5.014]}, "gap_eV": {"r²SCAN+rVV10": 3.19, "LDA": 2.77, "HSE06": 4.24}, "last_filled_and_first_empty_levels'_shifts_from_the_polar_phase_eV": {"HSE06": [-0.16, 0.23]}}, "non-polar orthorhombic (Pbcn)": {"search": "PET-MAD relaxed 51 starts, of which 51 kept this phase, and r²SCAN+rVV10 refined 2.", "r²SCAN+rVV10": {"a_b_c_A": [5.681, 4.939, 5.195], "volume_per_cation_site_A3": 36.44, "by_element": {"Mg": {"coordination": 5.9, "bond_A": 2.109, "bader_charge_e": 1.77}, "Hf": {"coordination": 5.7, "bond_A": 2.076, "bader_charge_e": 2.73}, "Zr": {"coordination": 5.7, "bond_A": 2.094, "bader_charge_e": 2.7}, "W": {"coordination": 5.7, "bond_A": 1.912, "bader_charge_e": 3.18}, "O": {"coordination": 2.8, "bond_A": 2.075, "bader_charge_e": -1.35}}}, "r²SCAN": {"a_b_c_A": [5.728, 4.931, 5.221]}, "PBEsol": {"a_b_c_A": [5.692, 4.93, 5.194]}, "gap_eV": {"r²SCAN+rVV10": 3.39, "r²SCAN": 3.42, "PBEsol": 3.06, "HSE06": 4.43}, "last_filled_and_first_empty_levels'_shifts_from_the_polar_phase_eV": {"HSE06": [-0.35, 0.23]}}}, "r²SCAN+rVV10_structure_of_the_polar_phase": {"cell_A": [[10.491, 0.0, 0.0], [0.0, 10.06, 0.0], [0.0, 0.0, 10.116]], "fractional_positions": {"Mg": "0.0160 0.0036 0.0061", "Hf": "0.0178 0.0100 0.4978; 0.9849 0.2363 0.7506; 0.0135 0.5092 0.5029; 0.9823 0.7465 0.2531; 0.2673 0.2400 0.4993; 0.2640 0.7426 0.5024; 0.4887 0.2405 0.2536; 0.4840 0.2401 0.7497; 0.5170 0.5076 0.9988; 0.5181 0.5046 0.5027; 0.4838 0.7418 0.2480; 0.7349 0.0111 0.7513; 0.7683 0.2380 0.9985; 0.7689 0.2411 0.5008; 0.7693 0.7455 0.9994", "Zr": "0.9831 0.2368 0.2462; 0.0133 0.5082 0.9998; 0.9826 0.7485 0.7569; 0.2311 0.0100 0.2459; 0.2304 0.0079 0.7505; 0.2598 0.2368 0.9917; 0.2343 0.5078 0.7507; 0.2656 0.7474 0.9965; 0.5147 0.0103 0.0004; 0.5160 0.0065 0.4990; 0.4863 0.7404 0.7488; 0.7370 0.0104 0.2459; 0.7338 0.5100 0.2496; 0.7365 0.5071 0.7514; 0.7650 0.7426 0.5017", "W": "0.2318 0.5108 0.2500", "O": "0.1341 0.1534 0.1276; 0.1187 0.1467 0.3756; 0.1325 0.1450 0.6218; 0.1209 0.1497 0.8709; 0.0733 0.4200 0.1931; 0.1895 0.4157 0.4192; 0.0679 0.4073 0.6767; 0.1832 0.4123 0.9341; 0.1446 0.6378 0.1340; 0.1162 0.6410 0.3730; 0.1352 0.6429 0.6249; 0.1153 0.6438 0.8793; 0.0695 0.9073 0.1858; 0.1855 0.9108 0.4316; 0.0656 0.9103 0.6745; 0.1832 0.9089 0.9258; 0.3825 0.1184 0.1252; 0.3673 0.1061 0.3741; 0.3832 0.1076 0.6230; 0.3685 0.1033 0.8731; 0.3107 0.3597 0.1939; 0.4351 0.3382 0.4326; 0.3160 0.3394 0.6788; 0.4305 0.3411 0.9298; 0.3779 0.5975 0.1304; 0.3541 0.6006 0.3681; 0.3848 0.6047 0.6206; 0.3680 0.6059 0.8753; 0.3205 0.8421 0.1771; 0.4342 0.8334 0.4302; 0.3161 0.8380 0.6796; 0.4356 0.8386 0.9316; 0.6329 0.1480 0.1253; 0.6185 0.1462 0.3747; 0.6343 0.1455 0.6250; 0.6146 0.1460 0.8753; 0.5638 0.4094 0.1804; 0.6842 0.4087 0.4305; 0.5661 0.4091 0.6807; 0.6820 0.4089 0.9323; 0.6304 0.6459 0.1251; 0.6102 0.6418 0.3757; 0.6346 0.6417 0.6253; 0.6178 0.6449 0.8761; 0.5646 0.9125 0.1836; 0.6847 0.9115 0.4312; 0.5651 0.9113 0.6807; 0.6823 0.9131 0.9323; 0.8811 0.1053 0.1223; 0.8693 0.1064 0.3736; 0.8842 0.1035 0.6220; 0.8609 0.1139 0.8679; 0.8215 0.3449 0.1766; 0.9358 0.3403 0.4311; 0.8179 0.3396 0.6783; 0.9351 0.3412 0.9297; 0.8872 0.6096 0.1268; 0.8647 0.6054 0.3776; 0.8857 0.6067 0.6274; 0.8656 0.6035 0.8781; 0.8135 0.8369 0.1840; 0.9348 0.8397 0.4309; 0.8134 0.8406 0.6815; 0.9292 0.8404 0.9300"}}, "notes_on_the_results": {"doubts": ["In r²SCAN, the tetragonal phase relaxed to a structure nearer to the polar phase. It ended 0.07 Å rms from the pure polar phase, with 0 atoms over 0.7 Å from its sites, and 5% of the way to the Pbcn phase.", "In PBEsol, the tetragonal phase relaxed to a structure nearer to the polar phase. It ended 0.07 Å rms from the pure polar phase, with 0 atoms over 0.7 Å from its sites, and 2% of the way to another variant of it.", "In LDA, the Pbcn phase relaxed to a structure nearer to the tetragonal phase. It ended 0.15 Å rms from the pure tetragonal phase, with 0 atoms over 0.7 Å from its sites, and 8% of the way to the antipolar phase."]}, "run_times": ["one phase's search with PET-MAD, and its r²SCAN+rVV10 relaxations in our DFT code, 20 runs (96 atoms): 109 to 1,304 s each on 8 vCPUs (AMD EPYC 9755, Intel Xeon, Intel Xeon 6975P-C).", "tighter r²SCAN+rVV10 relaxations of the phases in our DFT code, 15 runs (96 atoms): 53 to 154 s each on 8 vCPUs (AMD EPYC 9755).", "r²SCAN+rVV10 single points in our DFT code, with a search for lower electronic states and Bader charges (96 atoms): 2,147 s on 8 vCPUs (AMD EPYC 9755).", "the phases, bands and saddle relaxed again in r²SCAN, in our DFT code, with steps from PET-MAD (96 atoms): 3,518 s on 8 vCPUs (AMD EPYC 9755).", "tighter r²SCAN relaxations of the phases in our DFT code (96 atoms): 273 s on 8 vCPUs (AMD EPYC 9755).", "r²SCAN single points in our DFT code, with a search for lower electronic states (96 atoms): 785 s on 8 vCPUs (AMD EPYC 9755).", "the phases, bands and saddle relaxed again in PBEsol, in our DFT code, with steps from PET-MAD (96 atoms): 1,188 s on 8 vCPUs (AMD EPYC 9755).", "tighter PBEsol relaxations of the phases in our DFT code (96 atoms): 635 s on 8 vCPUs (AMD EPYC 9755).", "PBEsol single points in our DFT code, with a search for lower electronic states (96 atoms): 255 s on 8 vCPUs (AMD EPYC 9755).", "the phases, bands and saddle relaxed again in LDA, in our DFT code, with steps from PET-MAD (96 atoms): 2,517 s on 8 vCPUs (AMD EPYC 9755).", "tighter LDA relaxations of the phases in our DFT code (96 atoms): 264 s on 8 vCPUs (AMD EPYC 9755).", "LDA single points in our DFT code, with a search for lower electronic states (96 atoms): 186 s on 8 vCPUs (AMD EPYC 9755).", "HSE06 single points in our DFT code, with a search for lower electronic states, 2 runs (96 atoms): 83 to 104 s each on one H100.", "r²SCAN+rVV10 single points in our DFT code, with a search for lower electronic states, 3 runs (96 atoms): 275 to 346 s each on 8 vCPUs (AMD EPYC 9755, Intel Xeon Platinum 8488C)."]}